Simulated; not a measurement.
{"formula": "Sc2ZrSnC", "space_group": "P4/mmm", "property": "Mössbauer parameters", "of": {"nucleus": "119Sn"}, "method": {"name": "r²SCAN", "program": "dft", "known_error": "In our tests its isomer shifts missed 27 measured ones by 0.12 mm/s on average, and its splittings were typically a quarter off, and too large for tin(II)."}, "notes": ["The parameters are for atoms at rest. Velocities are for the γ ray of 23.87 keV. The splitting has the sign of eQVzz, for the excited level's tabulated quadrupole moment Q of −132 mb (Stone, IAEA, INDC(NDS)-0833, 2021).", "The isomer shift is against CaSnO₃ or SnO₂, from the density at the nucleus by a straight line that is fitted to the measured shifts of 27 sites. How well it ranks similar crystals hasn't been tested.", "Spin–orbit coupling is left out, which can move the gradients at and beside Sn. In our tests it moved some heavy elements' by next to nothing, and Bi's in Bi₂Se₃ by over half."], "values": {"sites": {"Sn": {"isomer_shift_mm_per_s": 1.57, "quadrupole_splitting_mm_per_s": -0.02, "Vzz_1e21_V_per_m2": 0.28, "asymmetry": 0, "Vzz_axis": "along c"}}}, "structure": {"cell": {"a": 4.516, "c": 4.562}, "sites": [["Sc", "2e", 0, 0.5, 0.5], ["Zr", "1a", 0, 0, 0], ["Sn", "1c", 0.5, 0.5, 0], ["C", "1b", 0, 0, 0.5]], "relaxed_in": "r²SCAN", "starting_structure": "a calculated one from the Alexandria database"}, "ground_state": {"method": "r²SCAN", "program": "dft", "energy_above_hull_meV_per_atom": 57, "magnetic_order": "none"}, "notes_on_the_results": {"notes": ["By Löwdin's projections, Sn's valence shell holds 1.38 s and 3.37 p electrons, of which the p orbital along the axis of Vzz holds 1.15 electrons, and the two across it 1.11 each on average. These counts move charge from anions to cations, so they compare only between sites with like neighbours, and to about 0.03 electron. In our tests an imbalance of under 0.2 electron followed the gradient poorly. In a few test crystals an s electron was worth about +3.6 mm/s of shift, and a p electron −0.4."]}, "run_times": {"this_property": ["r²SCAN single point with electric field gradients, 2 runs (5 atoms): 17 s (2,016 k-points) and 24 s (4,056 k-points) on 4 vCPUs (AMD EPYC).", "r²SCAN single point (5 atoms, 896 k-points): 12 s on 4 vCPUs (AMD EPYC).", "Together these used 3.5 vCPU-minutes."]}}